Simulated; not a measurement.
{"subject": "Diffusion of one Mg adatom at a B step (with a triangular microfacet) of Ti(0001)", "series": ["Adatoms at a B step (with a triangular microfacet) of Ti(0001), in which the adatom changes", "Mg adatoms at a B step (with a triangular microfacet) of metals' close-packed faces, in which the substrate's metal changes"], "substrate": "The cell has Ti₁₀₈ and one adatom, in 8.70 × 20.62 Å at 90°, and is 25.3 Å high. It was cut from the hcp crystal (a = 2.901 Å in PBEsol, and r²SCAN+rVV10's c/a of 1.580), with close-packed rows along x, and its lowest 54 atoms are held. The slab is the vicinal (1 0 -1 8) face, whose straight steps have no kinks and lie only four or five rows apart. In PBEsol the slab's moments of over 0.3 μB are of both signs. The clean slab was relaxed in each semilocal method, also from one random shake, which found nothing lower by over 0.02 eV. No other reconstruction was tried, whatever the real face does.", "method": {"PBEsol": "Plane-wave PAW in the DFT code, with a cutoff of 420 eV (the middle of a smooth one), 4 × 2 k-points shifted off Γ, Gaussian smearing of 0.15 eV extrapolated to zero, and a dipole correction. Spin is collinear, with a free moment. Each site and saddle is converged to 0.03 eV/Å on DFT's own forces, and each saddle's DFT curvature along its path is negative or nearly zero, unless a doubt says otherwise. Forces had an SCF tolerance of 1e-6 eV an atom, which is looser than the default. Each energy had the default, and the program's search for lower electronic states. In a magnetic slab that search keeps the order of the slab's moments.", "r²SCAN+rVV10": "Converged in the same way at its own lattice constant (+0.9%), with a cutoff of 450 eV. PBEsol's points didn't give its barriers, so it had a search of its own, from those paths.", "RPBE": "Converged in the same way at its own lattice constant (+2.3%), with a cutoff of 420 eV. Its points began at PBEsol's, and it had no search of its own for other sites or paths.", "search": "The learned potential PET-MAD-S v1.6.0, corrected to this case's 47 PBEsol points, proposed the structures. From 21 unlike places it found 6 sites and traced 6 paths between sites, and 1 exchange with one surface atom, of which DFT followed the lowest if it came within about 0.6 eV of the hops. Every energy here is DFT's, but which sites a saddle joins, and the stability of each point in other directions, rest on that corrected potential.", "left_out": "The energies have no zero-point or thermal part, and no spin–orbit coupling. The cell is neutral, and the surface has no defects but those named."}, "known_errors": ["Against 5 measured barriers along steps, r²SCAN+rVV10's median error is 35% (0.27 eV), and against 10 measured Ehrlich–Schwoebel barriers it is 0.15 eV (120% of their mean size), with 0.68 eV the worst. PBEsol's are 39% and 136%, and RPBE's 30% and 98%. Always guessing the median measured value would err by 18% and 0.05 eV (44%), so both miss our marks. It was noticed afterwards that one measured descent probably counts from a trap at the step's brink. Counted so, r²SCAN+rVV10's median error falls to 0.10 eV (85%), which still misses. Real steps have kinks, at which descent can be easier. On flat faces, mostly of metals, r²SCAN+rVV10's barriers have a median error of 26% against 87 measurements, which misses our mark of 20%.", "Against 26 measured adsorption energies of metal atoms, nearly all on metals, r²SCAN+rVV10's median error is 26% (0.53 eV; always guessing the measured median gives 15%), and it binds too strongly in 21. That misses our mark of 10%.", "A harder search from other starts, begun on another potential, was made for 7 random cases of this sort (1 slower one had not ended, and may do worse). It changed none of 27 barriers by over 0.03 eV, and 1 more had a value in only one of the searches. Rearranged structures are only met by chance, and it met one over 0.1 eV below the usual search's lowest in none of those cases.", "In 4 random cases at steps, one more layer with a finer k-mesh and more vacuum changed barriers by a mean of 0.02 eV (4% of their mean size) and at most 0.05 eV, and adsorption energies by a mean of 0.01 eV (1% or less of their mean size) and at most 0.01 eV. It changed one case's Ehrlich–Schwoebel barriers by more, from +0.09 to -0.06 eV by a hop, and from -0.07 to -0.16 by exchange. Wider terraces weren't tried. "], "meanings": "An adsorption energy is from the clean slab and the free atom, and is negative where the atom binds. The terrace's hop runs along the step, between the first and second rows behind the edge's own. A barrier for descending counts from the lowest site at the brink, or from the terrace's if the brink has none. An Ehrlich–Schwoebel barrier is the descent's saddle less that of the terrace's hop. In an exchange the adatom takes the place of an atom of the edge, and pushes it out to the step's foot. Exchange on the terrace and along the foot isn't covered, though on some (100) faces it is the terrace's easier move.", "doubts": ["Some of these results are doubtful; see the notes after them."], "energies_eV": {"barrier for hopping on the terrace": {"PBEsol": 0.074, "RPBE": 0.078}, "barrier for hopping along the step's foot": {"PBEsol": 0.052, "RPBE": 0.098}, "barrier for descending by a hop": {"PBEsol": 0.827, "r²SCAN+rVV10": 0.74, "RPBE": 0.714}, "Ehrlich–Schwoebel barrier, by a hop": {"PBEsol": 0.806, "RPBE": 0.619}, "barrier for descending by exchange": {"PBEsol": 0.588, "r²SCAN+rVV10": 0.506, "RPBE": 0.616}, "Ehrlich–Schwoebel barrier, by exchange": {"PBEsol": 0.567, "RPBE": 0.521}, "energy at the step's foot, from the terrace": {"PBEsol": -0.172, "RPBE": -0.245}, "adsorption energy at the step's foot": {"PBEsol": -2.284, "r²SCAN+rVV10": -2.3, "RPBE": -1.773}}, "not_found": ["r²SCAN+rVV10 has no barrier for hopping on the terrace, as its search found no stable site or no path for that.", "The barrier for hopping along the step's foot isn't given in r²SCAN+rVV10, as its route has two near copies of one saddle at unlike heights, and in unlike magnetic states of the step's edge."], "agreement_between_methods": ["The barrier for hopping along the step's foot spans 0.046 eV among these 2 methods, or 61% of their mean size.", "The adsorption energy at the step's foot spans 0.527 eV among these 3 methods, or 25% of their mean size.", "Of descent by a hop and descent by exchange, descent by exchange is lower in PBEsol, r²SCAN+rVV10 and RPBE.", "They agree on the sign of each energy that more than one of them gives."], "rates_per_second": {"about": "At 25, 100, 250 and 400 °C, for crossing one copy of that saddle from the site that its barrier counts from, by transition-state theory with no tunnelling or recrossing. Every method takes PBEsol's prefactors, which treat the adatom alone, on a held slab, as a quantum harmonic oscillator. The prefactors haven't been checked against measurements, and an error of 0.1 eV in a barrier changes a rate 49-fold at 25 °C and 5.6-fold at 400 °C.", "hopping on the terrace": {"prefactor": "2.8e12, 2.8e12, 2.8e12, 2.8e12 (from vibrations of 2.3, 2.5 and 6.7 THz at the site, and 2.1 and 7.0 THz across the saddle)", "note": "The barrier is under 3 kT from 25 °C in PBEsol, and from 100 °C in RPBE. The motion is then no longer by separate hops, and the rate is only a scale.", "PBEsol": "1.6e11, 2.8e11, 5.4e11, 7.7e11", "RPBE": "1.3e11, 2.5e11, 4.9e11, 7.2e11", "fastest_over_slowest": "1.2, 1.1, 1.1, 1.1"}, "hopping along the step's foot": {"prefactor": "2.7e12, 2.7e12, 2.7e12, 2.7e12 (from vibrations of 3.1, 4.0 and 6.3 THz at the site, and 4.1 and 6.9 THz across the saddle)", "note": "The barrier is under 3 kT from 25 °C in PBEsol, and from 250 °C in RPBE. The motion is then no longer by separate hops, and the rate is only a scale.", "PBEsol": "3.6e11, 5.4e11, 8.6e11, 1.1e12", "RPBE": "6.0e10, 1.3e11, 3.1e11, 5.1e11", "fastest_over_slowest": "6, 4.2, 2.8, 2.2"}, "descending by a hop": {"prefactor": "2.8e12, 2.8e12, 2.7e12, 2.7e12 (from vibrations of 2.0, 2.6 and 6.8 THz at the site, and 2.4 and 5.4 THz across the saddle)", "PBEsol": "2.9e-2, 1.9e1, 3.0e4, 1.8e6", "r²SCAN+rVV10": "8.6e-1, 2.8e2, 2.0e5, 7.9e6", "RPBE": "2.4e0, 6.3e2, 3.6e5, 1.2e7", "fastest_over_slowest": "81, 34, 12, 7"}, "descending by exchange": {"prefactor": "2.8e12, 2.8e12, 2.8e12, 2.8e12 (assumed to be that for hopping on the terrace, so these rates may be tenfold off or more)", "PBEsol": "3.2e2, 3.2e4, 6.0e6, 1.1e8", "r²SCAN+rVV10": "7.8e3, 4.1e5, 3.7e7, 4.5e8", "RPBE": "1.1e2, 1.3e4, 3.2e6, 6.8e7", "fastest_over_slowest": "72, 31, 11, 6.7"}}, "sites_and_saddles_in_PBEsol": {"terrace site": {"nearest_neighbours_A": "1 Ti at 2.83, 2 Ti at 2.91", "distance_beyond_the_edge's_row_A": -4.0, "height_over_the_edge's_row_A": 2.42, "most_displaced_atom_of_the_slab": "Ti, by 0.13 Å", "adatom's_Hirshfeld_moment_muB_along_the_top_layer's": 0.0, "change_in_the_work_function_eV": -0.25, "atoms_around_the_adatom_A": "Mg 0.00 0.00 0.00; Ti 0.00 1.99 -2.01; Ti -1.43 -0.57 -2.47; Ti 1.43 -0.57 -2.47; Ti -2.88 1.91 -1.80; Ti 2.88 1.91 -1.80"}, "saddle on the terrace": {"energy_over_the_terrace_site_eV": 0.074, "nearest_neighbours_A": "1 Ti at 2.67, 2 Ti at 3.10", "distance_beyond_the_edge's_row_A": -4.08, "height_over_the_edge's_row_A": 2.41, "most_displaced_atom_of_the_slab": "Ti, by 0.22 Å", "adatom's_Hirshfeld_moment_muB_along_the_top_layer's": 0.0, "change_in_the_work_function_eV": -0.25, "adatom's_rough_share_of_the_motion_along_the_path": 0.93, "atoms_around_the_adatom_A": "Mg 0.00 0.00 0.00; Ti 0.00 -0.48 -2.62; Ti 1.44 2.00 -1.88; Ti -1.44 2.00 -1.88; Ti 2.82 -0.50 -2.32; Ti -2.82 -0.50 -2.32"}, "site at the brink": {"energy_over_the_terrace_site_eV": 0.053, "nearest_neighbours_A": "1 Ti at 2.80, 1 Ti at 2.83, 1 Ti at 3.06", "distance_beyond_the_edge's_row_A": -1.99, "height_over_the_edge's_row_A": 2.4, "most_displaced_atom_of_the_slab": "Ti, by 0.12 Å", "adatom's_Hirshfeld_moment_muB_along_the_top_layer's": 0.0, "change_in_the_work_function_eV": -0.25, "atoms_around_the_adatom_A": "Mg 0.00 0.00 0.00; Ti 1.40 0.04 -2.42; Ti -1.51 0.04 -2.40; Ti -0.06 2.40 -1.89; Ti -0.05 -2.49 -2.76; Ti 2.84 2.43 -1.83"}, "saddle of the descent by a hop": {"energy_over_the_terrace_site_eV": 0.88, "nearest_neighbours_A": "1 Ti at 2.87, 1 Ti at 2.94", "distance_beyond_the_edge's_row_A": 1.25, "height_over_the_edge's_row_A": 2.11, "most_displaced_atom_of_the_slab": "Ti, by 0.12 Å", "adatom's_Hirshfeld_moment_muB_along_the_top_layer's": 0.0, "change_in_the_work_function_eV": -0.22, "adatom's_rough_share_of_the_motion_along_the_path": 0.97, "atoms_around_the_adatom_A": "Mg 0.00 0.00 0.00; Ti 1.34 -0.71 -2.44; Ti -1.55 -0.70 -2.39; Ti -0.11 -3.15 -2.70; Ti -0.13 0.33 -4.38; Ti 1.34 2.58 -3.56"}, "saddle of the descent by exchange": {"energy_over_the_terrace_site_eV": 0.641, "nearest_neighbours_A": "2 Ti at 2.91, 1 Ti at 2.94, 2 Ti at 3.25", "distance_beyond_the_edge's_row_A": -0.85, "height_over_the_edge's_row_A": 1.78, "most_displaced_atom_of_the_slab": "Ti, by 1.35 Å, with its neighbours 2 Ti at 2.62, 1 Ti at 2.75, 1 Mg at 2.94, 2 Ti at 3.02 Å", "adatom's_Hirshfeld_moment_muB_along_the_top_layer's": 0.0, "change_in_the_work_function_eV": -0.1, "adatom's_rough_share_of_the_motion_along_the_path": 0.23, "atoms_around_the_adatom_A": "Mg 0.00 0.00 0.00; Ti 1.56 -1.43 -2.00; Ti -1.56 -1.43 -2.00; Ti 0.00 2.57 -1.42; Ti -2.64 1.10 -1.54; Ti 2.64 1.11 -1.54; Ti 0.00 0.04 -3.58"}, "site at the step's foot": {"energy_over_the_terrace_site_eV": -0.172, "nearest_neighbours_A": "1 Ti at 2.83, 1 Ti at 2.91, 1 Ti at 3.04, 1 Ti at 3.11, 1 Ti at 3.21", "distance_beyond_the_edge's_row_A": 2.71, "height_over_the_edge's_row_A": 0.26, "most_displaced_atom_of_the_slab": "Ti, by 0.23 Å", "adatom's_Hirshfeld_moment_muB_along_the_top_layer's": -0.01, "change_in_the_work_function_eV": -0.05, "atoms_around_the_adatom_A": "Mg 0.00 0.00 0.00; Ti -1.32 0.99 -2.30; Ti 1.62 0.94 -2.22; Ti 0.14 -1.47 -2.66; Ti -1.28 -2.72 -0.78; Ti 1.58 -2.68 -0.78; Ti 0.15 3.40 -1.56; Ti -2.74 -1.53 -2.73"}, "saddle along the step's foot": {"energy_over_the_terrace_site_eV": -0.12, "nearest_neighbours_A": "1 Ti at 2.62, 1 Ti at 2.97", "distance_beyond_the_edge's_row_A": 2.73, "height_over_the_edge's_row_A": 0.15, "most_displaced_atom_of_the_slab": "Ti, by 0.45 Å", "adatom's_Hirshfeld_moment_muB_along_the_top_layer's": -0.01, "change_in_the_work_function_eV": -0.08, "adatom's_rough_share_of_the_motion_along_the_path": 0.96, "atoms_around_the_adatom_A": "Mg 0.00 0.00 0.00; Ti 0.01 1.05 -2.40; Ti 0.01 -2.89 -0.65; Ti -1.41 -1.51 -2.52; Ti 1.43 -1.51 -2.52; Ti -2.84 0.80 -1.95; Ti 2.86 0.80 -1.95; Ti -1.42 3.39 -1.47; Ti 1.44 3.39 -1.47; Ti -2.90 -2.70 -0.68; Ti 2.92 -2.70 -0.68"}}, "clean_surface": {"work_function_eV": {"PBEsol": 4.04, "r²SCAN+rVV10": 3.88, "RPBE": 3.73}, "largest_Hirshfeld_moment_of_an_atom_muB": {"PBEsol": 0.6, "r²SCAN+rVV10": 1.8, "RPBE": 1.23}}, "free_atom": {"moment_muB": {"PBEsol": 0.0, "r²SCAN+rVV10": 0.0, "RPBE": 0.0}}, "notes_on_the_results": {"doubts": ["For the site at the brink, the program warned in PBEsol of saddle point."]}, "run_times": ["r²SCAN+rVV10 relaxation of a bulk metal in the DFT code (2 atoms): 12 s on 8 vCPUs (AMD EPYC).", "r²SCAN+rVV10 relaxation of a clean slab (108 atoms): 9,922 s on 16 vCPUs (AMD EPYC).", "PBEsol relaxation of a bulk metal in the DFT code (2 atoms): 9 s on 8 vCPUs (AMD EPYC).", "PBEsol relaxation of a clean slab, 2 runs (108 atoms): 1,695 to 2,604 s each on 16 vCPUs (AMD EPYC, Intel Xeon).", "search for sites and paths on the learned potential PET-MAD-S v1.6.0 (109 atoms): 575 s on 8 vCPUs (AMD EPYC).", "PBEsol single points that steer the search in the DFT code, 13 runs (109 atoms): 34 to 68 s each on one H100.", "search for sites and paths on the learned potential PET-MAD-S v1.6.0, corrected to the DFT points so far, 7 runs (109 atoms): 317 to 1,099 s each on 8 vCPUs (AMD EPYC, Intel Xeon).", "PBEsol points that settle a minimum, and its search for lower states, in the DFT code, 3 runs (109 atoms): 76 to 87 s each on one H100.", "PBEsol points that settle a saddle, and its search for lower states, in the DFT code, 4 runs (109 atoms): 85 to 119 s each on one H100.", "PBEsol single point of a clean slab, with the search for lower states, in the DFT code (108 atoms): 4,026 s on 16 vCPUs (Intel Xeon 6975P-C).", "PBEsol states of a free atom in the DFT code (1 atoms): 6 s on 8 vCPUs (AMD EPYC).", "PBEsol single points for the adatom's vibrations in the DFT code, 6 runs (109 atoms): 51 to 89 s each on one H100.", "r²SCAN+rVV10 single point of a clean slab, with the search for lower states, in the DFT code (108 atoms): 2,130 s on 16 vCPUs (AMD EPYC).", "r²SCAN+rVV10 states of a free atom in the DFT code (1 atoms): 36 s on 8 vCPUs (AMD EPYC).", "r²SCAN+rVV10 points that settle a minimum, and its search for lower states, in the DFT code, 3 runs (109 atoms): 97 to 177 s each on one H100.", "r²SCAN+rVV10 points that settle a saddle, and its search for lower states, in the DFT code, 7 runs (109 atoms): 78 to 202 s each on one H100.", "r²SCAN+rVV10 single points that steer the search in the DFT code, 7 runs (109 atoms): 32 to 54 s each on one H100.", "RPBE relaxation of a bulk metal in the DFT code (2 atoms): 9 s on 8 vCPUs (AMD EPYC).", "RPBE relaxation of a clean slab, 2 runs (108 atoms): 930 to 3,519 s each on 16 vCPUs (Intel Xeon).", "RPBE single point of a clean slab, with the search for lower states, in the DFT code (108 atoms): 2,625 s on 16 vCPUs (AMD EPYC 9755).", "RPBE states of a free atom in the DFT code (1 atoms): 7 s on 8 vCPUs (AMD EPYC).", "RPBE points that settle a minimum, and its search for lower states, in the DFT code, 3 runs (109 atoms): 78 to 91 s each on one H100.", "RPBE points that settle a saddle, and its search for lower states, in the DFT code, 4 runs (109 atoms): 78 to 98 s each on one H100."]}